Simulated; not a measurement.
{"formula": "ScRuZn", "space_group": "Imma", "property": "magnetic ground state among collinear orders", "method": {"name": "r²SCAN", "program": "dft", "known_error": "On metals with no moment on V to Ni or in an f shell in our tests, it told rightly whether a magnet has a net moment or is an antiferromagnet in 4 of 7, gave moments to 7 of 18 that have no magnetic order, and made weak magnets' moments several times too large. Its competing phases and elements may have used any of our builds. Put on one zero, their energies agreed within 0.13 meV per atom in nine of ten, but about one magnetic run in fifty ended in another state."}, "notes": ["The moments are spins alone, and a site's is that within a sphere whose radius is about 0.4 of its atom's shortest bond.", "The polarisation is averaged over about 0.1 eV."], "caution": "Some of these results are doubtful; see the notes after them.", "values": {"magnetic_order": "ferromagnetic", "kind_of_order_is_decided_in_this_method": false, "net_moment_μB_per_formula_unit": 0.42, "magnetisation_T": 0.1, "site_moments_μB": {"Sc": -0.03, "Ru": 0.46}, "spin_polarisation_at_fermi_level_percent": 7, "list_of_orders": [{"order": "parallel spins", "energy_meV_per_magnetic_atom": 0}, {"order": "spins opposed in half of the Ru–Ru pairs at 4.43 Å", "energy_meV_per_magnetic_atom": 5.6}, {"order": "no moments", "energy_meV_per_magnetic_atom": 10.5}]}, "structure": {"cell": {"a": 4.996, "b": 5.286, "c": 7.323}, "sites": [["Sc", "4e", 0, 0.25, 0.6312], ["Ru", "4a", 0, 0, 0], ["Zn", "4c", 0.25, 0.25, 0.25]], "relaxed_in": "r²SCAN", "starting_structure": "a calculated one from the Alexandria database"}, "ground_state": {"method": "r²SCAN", "program": "dft", "energy_above_hull_meV_per_atom": 51}, "notes_on_the_results": {"notes": ["By their coarse meshes of k-points, the list's energies can be several meV off.", "The magnetic order is undecided, since the lowest states are too close to rank with confidence. One of them has opposed spins and no net moment, and the values are for another. DFT often gives a metal weak moments that the real one lacks, so this one's may not be real.", "This is the lowest state found from 11 collinear starts. The list's distances and energies, per Ru, are from rougher runs with fewer k-points, on the structure relaxed from parallel spins. With the two compared states relaxed and with the full k-points, the best other state lies 3.8 meV per Ru higher.", "The ground state leaves out spin–orbit coupling, which is strong on Ru, and can change or remove the moments, and with them the order and any gap."]}}